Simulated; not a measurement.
{"material": "MgPd on AlN(000-1)", "family": "contacts to nitride semiconductors", "design": {"semiconductor": "AlN", "face": "(000-1)", "contact": "MgPd"}, "name": "MgPd on AlN(000-1)", "semiconductor": "AlN", "semiconductor_face": "(000-1)", "contact": "MgPd", "contact_structure": "relaxed from COD 1538006", "contact_space_group": "Pm-3m", "spin": "none, so any magnetic order is left out", "terminating_element": null, "segregated_element": null, "method": "Periodic cells of alternating semiconductor and contact, each with two interfaces and its own orientation of the contact, which takes the strain. The learned potential PET-MAD chose each cell's endings and arrangement. Our DFT code then relaxed all but the semiconductor's middle in r²SCAN (PAW, 480 eV). A barrier joins r²SCAN's Fermi level to the bulk's HSE06 band edges through the electrostatic potential in that middle, with spin–orbit coupling in the valence edge. It is the named face's, and the interface energy is the mean of that face's and the opposite one's. The interface energy is against the bulk semiconductor and the strained contact, whose strain energy is the learned potential's, at the chemical potentials given, which are in the middle of any range that is left free, and against the pure element for any added atoms. That with no reservoir has each cell at the potentials that favour it least, of those that the two crystals allow. A relaxation has settled once its forces are under 0.12 eV/Å and the next step promises under 0.03 eV, or once they are under 0.35 eV/Å and two steps have gained under 0.03 eV.", "check_against_measurements": {"summary": "This method failed its comparison with measurements on such contacts. Against published electron barriers of 13 contacts on GaN and AlN, it was 1.16 eV off (root mean square), though studies of n-type and p-type layers differ by more than that among themselves. Within one study, the difference between two contacts was 1.00 eV off, which is worse than the 0.42 eV of predicting none. AlGaN₂, BN, most compounds and interface energies are unchecked. That comparison came before the search was made to favour stoichiometric faces, and a rerun of most of its cases was still worse than predicting none. The calculated gaps of GaN and AlN are 3.15 and 5.61 eV, against a measured 3.43 (Liu et al., MRS Proceedings) and 6.02 (Physical Review B 82, 075208, 2010). So these values are this method's, and aren't known to be a real contact's.", "properties": {}}, "notes": ["on this polar face the barrier is rough, as the potential's slope in the semiconductor's middle is followed in a straight line to the face", "every interface is clean and at 0 K; the search lets the outer 3 to 4 Å of each crystal mix, which for a reactive metal can take up most or all of the contact, as that may be only 11 Å thick", "the search is short and can miss the lowest arrangement, and the barriers have no image lowering or band bending", "the k-mesh is shifted to leave out the zone's centre, so states at a band's very edge aren't sampled; a negative barrier means that the Fermi level lies in the band, and its size is rough", "VASP supplied the band edges' small steps from the k-mesh to the true extrema, and the spin–orbit shift", "in choosing the cells, any more or less N than a stoichiometric face has was priced at whichever end of the semiconductor's range of chemical potentials favours it least", "the search could add or remove outer atoms, so the element that meets the contact needn't be the one that usually ends this face"], "electron_barrier_eV": 2.73, "hole_barrier_eV": 2.88, "hse06_band_gap_eV": 5.61, "interface_energy_J_per_m2": 1.93, "interface_energy_with_no_reservoir_J_per_m2": 2.07, "values_are": "means over the cells", "cells_without_a_result": 0, "barrier_standard_error_eV": 0.24, "barrier_standard_error_is": "from these cells' scatter", "chemical_potentials_against_the_elements_eV": {"Al": -1.63, "N": -1.63, "Mg": -0.72, "Pd": -0.72}, "cells": [{"contact_face": "(111)", "contact_strains_percent": [4.4, 4.4], "area_angstrom2": 75.2, "formula": "Al81Mg29N81Pd28", "electron_barrier_eV": 2.97, "hole_barrier_eV": 2.64, "interface_energy_J_per_m2": 2.05, "rough_electron_barrier_at_the_opposite_face_eV": 2.52, "k_mesh": [4, 4, 1], "largest_force_eV_per_angstrom": 0.061, "relaxation_settled": true, "thickest_mixed_layer_angstrom": 0.0, "contact_atoms": 57, "contact_atoms_over_3.6_angstrom_from_the_semiconductors": 37, "structure_from_the_learned_potential": {"lattice_angstrom": [[9.318, 0.0, 0.0], [4.659, 8.069, 0.0], [3.43, 1.038, 35.773]], "species": ["Mg", "Mg", "Mg", "Mg", "Pd", "Pd", "Pd", "Mg", "Mg", "Mg", "Mg", "Pd", "Pd", "Pd", "Pd", "Pd", "Al", "Al", "Al", "Al", "Al", "Al", "Al", "Al", "Al", "N", "N", "N", "N", "N", "N", "N", "N", "N", "Al", "Al", "Al", "Al", "Al", "Al", "Al", "Al", "Al", "N", "N", "N", "N", "N", "N", "N", "N", "N", "Al", "Al", "Al", "Al", "Al", "Al", "Al", "Al", "Al", "N", "N", "N", "N", "N", "N", "N", "N", "N", "Al", "Al", "Al", "Al", "Al", "Al", "Al", "Al", "Al", "N", "N", "N", "N", "N", "N", "N", "N", "N", "Al", "Al", "Al", "Al", "Al", "Al", "Al", "Al", "Al", "N", "N", "N", "N", "N", "N", "N", "N", "N", "Al", "Al", "Al", "Al", "Al", "Al", "Al", "Al", "Al", "N", "N", "N", "N", "N", "N", "N", "N", "N", "Al", "Al", "Al", "Al", "Al", "Al", "Al", "Al", "Al", "N", "N", "N", "N", "N", "N", "N", "N", "N", "Al", "Al", "Al", "Al", "Al", "Al", "Al", "Al", "Al", "N", "N", "N", "N", "N", "N", "N", "N", "N", "Al", "Al", "Al", "Al", "Al", "Al", "Al", "Al", "Al", "N", "N", "N", "N", "N", "N", "N", "N", "N", "Mg", "Mg", "Mg", "Mg", "Mg", "Mg", "Pd", "Pd", "Pd", "Pd", "Mg", "Mg", "Mg", "Pd", "Pd", "Pd", "Pd", "Mg", "Mg", "Mg", "Mg", "Pd", "Pd", "Pd", "Pd", "Mg", "Mg", "Mg", "Mg", "Pd", "Pd", "Pd", "Pd", "Mg", "Mg", "Mg", "Mg", "Pd", "Pd", "Pd", "Pd"], "cartesian_positions_angstrom": [[6.18, 6.295, -14.878], [10.866, 6.307, -14.843], [8.407, 2.295, -14.728], [3.937, 2.304, -14.822], [1.556, 0.904, -13.931], [8.491, 4.961, -13.533], [3.853, 4.98, -13.804], [10.864, 3.711, -13.116], [13.106, 7.596, -13.122], [8.649, 7.63, -13.149], [6.118, 3.784, -12.885], [6.227, 1.124, -12.713], [6.229, 6.679, -12.33], [8.981, 2.005, -12.255], [3.484, 2.046, -12.301], [10.878, 6.249, -12.258], [6.214, 0.024, -10.335], [9.322, 5.385, -10.328], [12.41, 5.389, -10.286], [1.555, 2.644, -10.282], [3.08, 0.028, -10.265], [0.033, 0.03, -10.262], [4.663, 2.637, -10.232], [7.762, 2.644, -10.228], [6.218, 5.425, -10.199], [6.211, 3.596, -9.738], [9.322, 3.6, -9.707], [3.104, 3.598, -9.708], [7.799, 6.288, -9.678], [4.629, 6.288, -9.684], [10.864, 6.288, -9.682], [7.766, 0.862, -9.635], [4.661, 0.859, -9.636], [1.558, 0.895, -9.615], [9.323, 3.592, -7.756], [3.101, 3.589, -7.753], [6.212, 3.587, -7.754], [10.867, 6.282, -7.748], [7.781, 6.283, -7.738], [4.645, 6.284, -7.738], [4.662, 0.88, -7.723], [7.763, 0.881, -7.723], [1.555, 0.896, -7.704], [6.212, 5.382, -7.209], [7.764, 2.692, -7.2], [4.66, 2.692, -7.2], [9.323, 5.377, -7.18], [12.419, 5.378, -7.186], [10.871, 2.698, -7.18], [4.66, 8.065, -7.161], [7.767, 8.064, -7.158], [10.871, 8.062, -7.158], [0.0, -0.002, -5.251], [10.871, 2.694, -5.26], [12.423, 5.378, -5.263], [7.767, 8.067, -5.25], [4.66, 2.692, -5.268], [6.213, 5.379, -5.271], [10.872, 8.066, -5.251], [7.766, 2.692, -5.268], [9.32, 5.378, -5.261], [7.764, 0.9, -4.689], [9.316, 3.585, -4.692], [10.871, 6.272, -4.686], [1.553, 0.898, -4.688], [3.108, 3.586, -4.693], [4.66, 6.271, -4.693], [4.66, 0.9, -4.689], [6.212, 3.587, -4.7], [7.763, 6.271, -4.691], [7.765, 0.897, -2.781], [9.318, 3.586, -2.781], [10.871, 6.276, -2.781], [1.553, 0.897, -2.781], [3.106, 3.586, -2.781], [4.659, 6.276, -2.781], [4.659, 0.897, -2.781], [6.212, 3.586, -2.781], [7.765, 6.276, -2.781], [0.0, 0.0, -2.193], [10.871, 2.69, -2.193], [12.424, 5.38, -2.193], [7.765, 8.069, -2.193], [4.659, 2.69, -2.193], [6.212, 5.38, -2.193], [10.871, 8.069, -2.193], [7.765, 2.69, -2.193], [9.318, 5.38, -2.193], [0.0, 0.0, -0.294], [10.871, 2.69, -0.294], [12.424, 5.38, -0.294], [7.765, 8.069, -0.294], [4.659, 2.69, -0.294], [6.212, 5.38, -0.294], [10.871, 8.069, -0.294], [7.765, 2.69, -0.294], [9.318, 5.38, -0.294], [7.765, 0.897, 0.294], [9.318, 3.586, 0.294], [10.871, 6.276, 0.294], [1.553, 0.897, 0.294], [3.106, 3.586, 0.294], [4.659, 6.276, 0.294], [4.659, 0.897, 0.294], [6.212, 3.586, 0.294], [7.765, 6.276, 0.294], [7.765, 0.897, 2.193], [9.318, 3.586, 2.193], [10.871, 6.276, 2.193], [1.553, 0.897, 2.193], [3.106, 3.586, 2.193], [4.659, 6.276, 2.193], [4.659, 0.897, 2.193], [6.212, 3.586, 2.193], [7.765, 6.276, 2.193], [0.0, 0.0, 2.781], [10.871, 2.69, 2.781], [12.424, 5.38, 2.781], [7.765, 8.069, 2.781], [4.659, 2.69, 2.781], [6.212, 5.38, 2.781], [10.871, 8.069, 2.781], [7.765, 2.69, 2.781], [9.318, 5.38, 2.781], [0.0, 0.002, 4.684], [10.868, 2.688, 4.679], [12.428, 5.383, 4.674], [7.761, 8.069, 4.676], [4.664, 2.691, 4.674], [6.21, 5.378, 4.676], [10.878, 8.073, 4.677], [7.767, 2.688, 4.684], [9.316, 5.376, 4.675], [7.768, 0.898, 5.301], [9.316, 3.585, 5.284], [10.871, 6.276, 5.262], [1.55, 0.895, 5.285], [3.107, 3.587, 5.26], [4.662, 6.278, 5.288], [4.66, 0.896, 5.262], [6.216, 3.587, 5.288], [7.759, 6.272, 5.268], [10.868, 6.274, 7.144], [4.655, 0.895, 7.144], [3.102, 3.584, 7.142], [7.754, 6.27, 7.154], [9.319, 3.588, 7.184], [6.223, 3.587, 7.186], [1.554, 0.898, 7.186], [4.664, 6.285, 7.187], [7.774, 0.901, 7.21], [9.313, 5.396, 7.746], [7.777, 8.056, 7.746], [4.654, 2.69, 7.746], [10.857, 8.061, 7.757], [12.421, 5.374, 7.748], [1.563, 2.696, 7.761], [6.208, 5.377, 7.807], [0.009, 0.0, 7.824], [7.77, 2.696, 7.823], [10.802, 8.028, 9.62], [9.277, 5.414, 9.623], [7.775, 8.016, 9.623], [4.632, 2.694, 9.614], [3.095, 5.349, 9.618], [10.872, 2.692, 9.658], [6.229, 5.388, 9.711], [7.831, 2.737, 9.736], [0.074, 0.03, 9.739], [1.638, 0.917, 10.262], [9.377, 3.651, 10.264], [7.76, 6.274, 10.312], [10.89, 6.247, 10.318], [4.645, 0.928, 10.314], [7.707, 0.861, 10.326], [3.119, 3.59, 10.346], [6.164, 3.554, 10.365], [4.607, 6.248, 10.368], [6.301, 1.721, 11.678], [12.4, 7.279, 11.684], [3.008, 1.411, 11.786], [10.469, 4.601, 11.801], [4.738, 4.528, 11.855], [7.669, 6.232, 12.473], [9.961, 7.541, 13.107], [5.201, 7.159, 13.238], [7.254, 3.623, 13.237], [2.78, 3.409, 13.426], [9.678, 2.0, 13.699], [12.046, 6.014, 14.211], [5.013, 2.051, 14.172], [2.695, 0.575, 14.479], [9.613, 4.732, 14.511], [7.455, 0.728, 14.429], [5.088, 4.73, 14.71], [7.38, 3.329, 15.702], [9.603, 7.337, 15.599], [2.628, 3.329, 15.87], [5.013, 7.419, 15.702], [9.634, 1.984, 16.521], [11.974, 6.017, 16.781], [4.99, 1.998, 16.709], [7.318, 6.019, 16.376], [5.004, 4.694, 17.385], [2.656, 0.609, 17.316], [9.614, 4.691, 17.388], [7.31, 0.638, 17.272], [7.312, 3.303, 18.324], [9.66, 7.37, 18.242], [2.608, 3.326, 18.443], [4.941, 7.382, 18.325], [11.963, 6.003, 19.418], [9.624, 1.97, 19.239], [7.297, 6.018, 19.145], [4.952, 1.985, 19.277], [4.983, 4.637, 20.038], [2.652, 0.621, 19.989], [9.599, 4.701, 20.118], [7.265, 0.643, 19.959]]}, "structure_relaxed_in_r2scan": {"lattice_angstrom": [[9.318, 0.0, 0.0], [4.659, 8.069, 0.0], [3.399, 1.044, 35.793]], "species": ["Mg", "Mg", "Mg", "Mg", "Pd", "Pd", "Pd", "Mg", "Mg", "Mg", "Mg", "Pd", "Pd", "Pd", "Pd", "Pd", "Al", "Al", "Al", "Al", "Al", "Al", "Al", "Al", "Al", "N", "N", "N", "N", "N", "N", "N", "N", "N", "Al", "Al", "Al", "Al", "Al", "Al", "Al", "Al", "Al", "N", "N", "N", "N", "N", "N", "N", "N", "N", "Al", "Al", "Al", "Al", "Al", "Al", "Al", "Al", "Al", "N", "N", "N", "N", "N", "N", "N", "N", "N", "Al", "Al", "Al", "Al", "Al", "Al", "Al", "Al", "Al", "N", "N", "N", "N", "N", "N", "N", "N", "N", "Al", "Al", "Al", "Al", "Al", "Al", "Al", "Al", "Al", "N", "N", "N", "N", "N", "N", "N", "N", "N", "Al", "Al", "Al", "Al", "Al", "Al", "Al", "Al", "Al", "N", "N", "N", "N", "N", "N", "N", "N", "N", "Al", "Al", "Al", "Al", "Al", "Al", "Al", "Al", "Al", "N", "N", "N", "N", "N", "N", "N", "N", "N", "Al", "Al", "Al", "Al", "Al", "Al", "Al", "Al", "Al", "N", "N", "N", "N", "N", "N", "N", "N", "N", "Al", "Al", "Al", "Al", "Al", "Al", "Al", "Al", "Al", "N", "N", "N", "N", "N", "N", "N", "N", "N", "Mg", "Mg", "Mg", "Mg", "Mg", "Mg", "Pd", "Pd", "Pd", "Pd", "Mg", "Mg", "Mg", "Pd", "Pd", "Pd", "Pd", "Mg", "Mg", "Mg", "Mg", "Pd", "Pd", "Pd", "Pd", "Mg", "Mg", "Mg", "Mg", "Pd", "Pd", "Pd", "Pd", "Mg", "Mg", "Mg", "Mg", "Pd", "Pd", "Pd", "Pd"], "cartesian_positions_angstrom": [[6.19, 6.284, -14.899], [10.863, 6.276, -14.844], [8.417, 2.285, -14.742], [3.928, 2.284, -14.84], [1.565, 0.88, -13.935], [8.492, 4.939, -13.501], [3.862, 4.961, -13.832], [10.872, 3.7, -13.128], [13.103, 7.577, -13.136], [8.663, 7.615, -13.159], [6.107, 3.783, -12.899], [6.244, 1.129, -12.686], [6.227, 6.66, -12.362], [9.003, 1.977, -12.281], [3.486, 2.029, -12.33], [10.884, 6.229, -12.265], [6.212, 0.025, -10.338], [9.323, 5.39, -10.337], [12.403, 5.395, -10.291], [1.554, 2.647, -10.299], [3.082, 0.026, -10.283], [0.027, 0.028, -10.284], [4.649, 2.636, -10.269], [7.771, 2.641, -10.275], [6.216, 5.428, -10.242], [6.211, 3.592, -9.738], [9.323, 3.605, -9.694], [3.098, 3.604, -9.687], [7.795, 6.288, -9.667], [4.629, 6.286, -9.669], [10.862, 6.289, -9.653], [7.765, 0.865, -9.625], [4.658, 0.863, -9.624], [1.556, 0.893, -9.616], [9.322, 3.595, -7.778], [3.099, 3.593, -7.771], [6.211, 3.588, -7.79], [10.866, 6.282, -7.754], [7.78, 6.284, -7.76], [4.646, 6.285, -7.758], [4.66, 0.882, -7.741], [7.763, 0.884, -7.742], [1.554, 0.896, -7.729], [6.212, 5.381, -7.199], [7.763, 2.696, -7.191], [4.66, 2.695, -7.191], [9.319, 5.379, -7.166], [12.42, 5.381, -7.171], [10.869, 2.696, -7.172], [4.66, 8.068, -7.153], [7.763, 8.067, -7.151], [10.871, 8.066, -7.147], [-0.0, -0.0, -5.259], [10.87, 2.694, -5.269], [12.422, 5.379, -5.268], [7.765, 8.068, -5.258], [4.66, 2.693, -5.278], [6.212, 5.38, -5.281], [10.871, 8.069, -5.257], [7.764, 2.694, -5.278], [9.318, 5.378, -5.266], [7.765, 0.902, -4.682], [9.316, 3.586, -4.684], [10.871, 6.275, -4.678], [1.553, 0.9, -4.681], [3.107, 3.586, -4.685], [4.66, 6.274, -4.684], [4.658, 0.902, -4.682], [6.212, 3.588, -4.69], [7.763, 6.274, -4.683], [7.765, 0.897, -2.781], [9.318, 3.586, -2.781], [10.871, 6.276, -2.781], [1.553, 0.897, -2.781], [3.106, 3.586, -2.781], [4.659, 6.276, -2.781], [4.659, 0.897, -2.781], [6.212, 3.586, -2.781], [7.765, 6.276, -2.781], [0.0, 0.0, -2.193], [10.871, 2.69, -2.193], [12.424, 5.38, -2.193], [7.765, 8.069, -2.193], [4.659, 2.69, -2.193], [6.212, 5.38, -2.193], [10.871, 8.069, -2.193], [7.765, 2.69, -2.193], [9.318, 5.38, -2.193], [0.0, 0.0, -0.294], [10.871, 2.69, -0.294], [12.424, 5.38, -0.294], [7.765, 8.069, -0.294], [4.659, 2.69, -0.294], [6.212, 5.38, -0.294], [10.871, 8.069, -0.294], [7.765, 2.69, -0.294], [9.318, 5.38, -0.294], [7.765, 0.897, 0.294], [9.318, 3.586, 0.294], [10.871, 6.276, 0.294], [1.553, 0.897, 0.294], [3.106, 3.586, 0.294], [4.659, 6.276, 0.294], [4.659, 0.897, 0.294], [6.212, 3.586, 0.294], [7.765, 6.276, 0.294], [7.765, 0.897, 2.193], [9.318, 3.586, 2.193], [10.871, 6.276, 2.193], [1.553, 0.897, 2.193], [3.106, 3.586, 2.193], [4.659, 6.276, 2.193], [4.659, 0.897, 2.193], [6.212, 3.586, 2.193], [7.765, 6.276, 2.193], [0.0, 0.0, 2.781], [10.871, 2.69, 2.781], [12.424, 5.38, 2.781], [7.765, 8.069, 2.781], [4.659, 2.69, 2.781], [6.212, 5.38, 2.781], [10.871, 8.069, 2.781], [7.765, 2.69, 2.781], [9.318, 5.38, 2.781], [0.002, 0.004, 4.688], [10.868, 2.688, 4.685], [12.43, 5.383, 4.68], [7.762, 8.069, 4.681], [4.665, 2.693, 4.68], [6.21, 5.378, 4.681], [10.878, 8.073, 4.681], [7.769, 2.689, 4.688], [9.316, 5.377, 4.681], [7.769, 0.899, 5.292], [9.318, 3.587, 5.278], [10.873, 6.277, 5.254], [1.554, 0.896, 5.278], [3.109, 3.588, 5.251], [4.664, 6.281, 5.28], [4.661, 0.898, 5.254], [6.219, 3.588, 5.28], [7.76, 6.273, 5.26], [10.87, 6.276, 7.145], [4.659, 0.895, 7.144], [3.107, 3.586, 7.142], [7.756, 6.271, 7.155], [9.322, 3.589, 7.189], [6.225, 3.588, 7.188], [1.557, 0.899, 7.19], [4.667, 6.285, 7.189], [7.776, 0.902, 7.211], [9.316, 5.398, 7.73], [7.781, 8.058, 7.73], [4.658, 2.689, 7.726], [10.861, 8.063, 7.741], [12.422, 5.377, 7.728], [1.568, 2.699, 7.741], [6.212, 5.379, 7.791], [0.01, 0.002, 7.807], [7.772, 2.696, 7.806], [10.803, 8.029, 9.618], [9.281, 5.418, 9.622], [7.78, 8.018, 9.622], [4.631, 2.69, 9.607], [3.091, 5.351, 9.61], [10.884, 2.699, 9.654], [6.231, 5.39, 9.712], [7.831, 2.738, 9.735], [0.074, 0.031, 9.737], [1.642, 0.921, 10.228], [9.384, 3.653, 10.23], [7.763, 6.276, 10.298], [10.893, 6.248, 10.284], [4.647, 0.93, 10.283], [7.707, 0.863, 10.299], [3.13, 3.596, 10.293], [6.164, 3.552, 10.325], [4.605, 6.249, 10.326], [6.301, 1.72, 11.69], [12.399, 7.278, 11.695], [2.974, 1.366, 11.824], [10.406, 4.596, 11.844], [4.746, 4.536, 11.871], [7.66, 6.225, 12.536], [9.966, 7.542, 13.112], [5.183, 7.148, 13.27], [7.236, 3.616, 13.26], [2.782, 3.408, 13.413], [9.687, 2.01, 13.786], [12.03, 6.009, 14.22], [5.001, 2.045, 14.182], [2.692, 0.58, 14.495], [9.608, 4.732, 14.528], [7.448, 0.724, 14.446], [5.076, 4.728, 14.701], [7.36, 3.326, 15.728], [9.601, 7.336, 15.619], [2.618, 3.328, 15.871], [4.994, 7.408, 15.734], [9.619, 1.979, 16.567], [11.957, 5.999, 16.797], [4.962, 1.998, 16.726], [7.307, 6.016, 16.403], [4.991, 4.689, 17.4], [2.632, 0.593, 17.337], [9.589, 4.682, 17.405], [7.29, 0.631, 17.295], [7.291, 3.293, 18.341], [9.647, 7.361, 18.26], [2.588, 3.317, 18.446], [4.922, 7.372, 18.349], [11.938, 5.987, 19.441], [9.604, 1.958, 19.276], [7.273, 6.006, 19.158], [4.925, 1.973, 19.294], [4.956, 4.625, 20.045], [2.617, 0.594, 19.996], [9.568, 4.688, 20.117], [7.243, 0.625, 19.964]]}}, {"contact_face": "(111)", "contact_strains_percent": [6.3, 6.3], "area_angstrom2": 58.5, "formula": "Al63Mg23N63Pd21", "electron_barrier_eV": 2.49, "hole_barrier_eV": 3.11, "interface_energy_J_per_m2": 1.82, "rough_electron_barrier_at_the_opposite_face_eV": 2.48, "k_mesh": [4, 4, 1], "largest_force_eV_per_angstrom": 0.073, "relaxation_settled": true, "thickest_mixed_layer_angstrom": 0.0, "contact_atoms": 44, "contact_atoms_over_3.6_angstrom_from_the_semiconductors": 29, "structure_from_the_learned_potential": {"lattice_angstrom": [[6.212, 5.38, 0.0], [-7.765, 2.69, 0.0], [-2.143, 0.037, 35.978]], "species": ["Mg", "Mg", "Mg", "Pd", "Pd", "Pd", "Mg", "Mg", "Mg", "Pd", "Pd", "Pd", "Al", "Al", "Al", "Al", "Al", "Al", "Al", "N", "N", "N", "N", "N", "N", "N", "Al", "Al", "Al", "Al", "Al", "Al", "Al", "N", "N", "N", "N", "N", "N", "N", "Al", "Al", "Al", "Al", "Al", "Al", "Al", "N", "N", "N", "N", "N", "N", "N", "Al", "Al", "Al", "Al", "Al", "Al", "Al", "N", "N", "N", "N", "N", "N", "N", "Al", "Al", "Al", "Al", "Al", "Al", "Al", "N", "N", "N", "N", "N", "N", "N", "Al", "Al", "Al", "Al", "Al", "Al", "Al", "N", "N", "N", "N", "N", "N", "N", "Al", "Al", "Al", "Al", "Al", "Al", "Al", "N", "N", "N", "N", "N", "N", "N", "Al", "Al", "Al", "Al", "Al", "Al", "Al", "N", "N", "N", "N", "N", "N", "N", "Al", "Al", "Al", "Al", "Al", "Al", "Al", "N", "N", "N", "N", "N", "N", "N", "Mg", "Mg", "Mg", "Mg", "Mg", "Pd", "Pd", "Pd", "Pd", "Mg", "Mg", "Mg", "Pd", "Pd", "Mg", "Mg", "Mg", "Pd", "Pd", "Pd", "Mg", "Mg", "Mg", "Pd", "Pd", "Pd", "Mg", "Mg", "Mg", "Pd", "Pd", "Pd"], "cartesian_positions_angstrom": [[-0.445, 0.865, -14.799], [1.145, 5.333, -14.79], [-3.558, 4.43, -14.77], [-3.026, 1.748, -13.841], [-1.47, 6.252, -13.712], [1.649, 2.679, -13.099], [-5.834, 2.702, -13.001], [-0.812, 3.753, -12.972], [3.792, 4.28, -12.989], [-0.801, 1.091, -12.3], [1.422, 5.608, -12.282], [-3.493, 4.008, -12.259], [1.55, 2.687, -10.48], [-1.552, 2.649, -10.244], [0.021, 5.384, -10.232], [3.066, 5.39, -10.221], [-0.005, 0.017, -10.222], [-3.11, 5.36, -10.212], [-4.62, 2.713, -10.215], [0.002, 3.572, -9.716], [-1.55, 6.278, -9.711], [3.092, 3.585, -9.708], [-6.196, 3.597, -9.706], [-1.587, 0.875, -9.626], [1.549, 6.314, -9.613], [-3.067, 3.568, -9.608], [0.007, 3.574, -7.771], [3.091, 3.584, -7.765], [-6.205, 3.6, -7.764], [-1.551, 6.277, -7.749], [-1.558, 0.892, -7.707], [1.55, 6.283, -7.698], [-3.096, 3.583, -7.695], [-7.754, 2.688, -7.193], [-0.007, 5.369, -7.191], [-3.109, 5.39, -7.191], [1.552, 2.69, -7.185], [3.101, 5.37, -7.169], [-1.54, 2.686, -7.166], [-4.662, 2.699, -7.165], [-4.663, 2.695, -5.252], [-3.107, 5.385, -5.265], [-1.544, 2.69, -5.253], [-0.004, 5.374, -5.265], [0.006, -0.001, -5.267], [1.553, 2.69, -5.268], [3.105, 5.373, -5.254], [-6.215, 3.589, -4.688], [3.105, 3.582, -4.688], [-3.103, 3.589, -4.695], [-1.553, 6.276, -4.695], [-1.551, 0.892, -4.694], [0.004, 3.587, -4.687], [1.549, 6.275, -4.695], [-6.212, 3.586, -2.781], [3.106, 3.586, -2.781], [-3.106, 3.586, -2.781], [-1.553, 6.276, -2.781], [-1.553, 0.897, -2.781], [0.0, 3.586, -2.781], [1.553, 6.276, -2.781], [-4.659, 2.69, -2.193], [-3.106, 5.38, -2.193], [-1.553, 2.69, -2.193], [0.0, 5.38, -2.193], [0.0, 0.0, -2.193], [1.553, 2.69, -2.193], [3.106, 5.38, -2.193], [-4.659, 2.69, -0.294], [-3.106, 5.38, -0.294], [-1.553, 2.69, -0.294], [0.0, 5.38, -0.294], [0.0, 0.0, -0.294], [1.553, 2.69, -0.294], [3.106, 5.38, -0.294], [-6.212, 3.586, 0.294], [3.106, 3.586, 0.294], [-3.106, 3.586, 0.294], [-1.553, 6.276, 0.294], [-1.553, 0.897, 0.294], [0.0, 3.586, 0.294], [1.553, 6.276, 0.294], [-6.212, 3.586, 2.193], [3.106, 3.586, 2.193], [-3.106, 3.586, 2.193], [-1.553, 6.276, 2.193], [-1.553, 0.897, 2.193], [0.0, 3.586, 2.193], [1.553, 6.276, 2.193], [-4.659, 2.69, 2.781], [-3.106, 5.38, 2.781], [-1.553, 2.69, 2.781], [0.0, 5.38, 2.781], [0.0, 0.0, 2.781], [1.553, 2.69, 2.781], [3.106, 5.38, 2.781], [-4.654, 2.687, 4.675], [-3.109, 5.378, 4.675], [-1.552, 2.694, 4.675], [0.002, 5.374, 4.673], [0.001, 0.0, 4.68], [1.558, 2.693, 4.673], [3.102, 5.382, 4.673], [-6.202, 3.591, 5.267], [3.107, 3.592, 5.287], [-3.105, 3.586, 5.289], [-1.553, 6.266, 5.267], [-1.561, 0.902, 5.267], [0.005, 3.582, 5.287], [1.547, 6.274, 5.287], [-1.569, 0.911, 7.149], [-6.191, 3.594, 7.149], [-1.557, 6.256, 7.15], [3.112, 3.603, 7.179], [0.012, 3.574, 7.18], [1.537, 6.273, 7.18], [-3.106, 3.587, 7.183], [-1.553, 8.07, 7.676], [-1.546, 2.693, 7.791], [-3.112, 5.384, 7.79], [-4.659, 2.683, 7.792], [3.097, 5.402, 7.797], [-0.013, 5.36, 7.796], [1.577, 2.688, 7.797], [-7.764, 2.691, 9.506], [3.077, 5.465, 9.687], [-0.056, 5.311, 9.686], [-3.111, 5.368, 9.682], [-1.558, 2.703, 9.683], [-4.642, 2.69, 9.684], [1.643, 2.674, 9.688], [-3.104, 3.587, 10.289], [-1.493, 0.882, 10.294], [-1.569, 6.335, 10.291], [-6.253, 3.543, 10.292], [3.135, 3.677, 10.379], [1.462, 6.256, 10.377], [0.065, 3.518, 10.38], [4.727, 4.492, 11.688], [-0.042, 7.224, 11.686], [-0.025, 1.731, 11.693], [1.556, 4.482, 11.972], [-3.096, 3.588, 12.356], [-5.616, 4.513, 13.442], [-2.626, 0.952, 13.439], [-1.039, 5.304, 13.44], [-7.752, 2.687, 13.877], [-5.11, 1.784, 14.326], [-3.641, 6.232, 14.34], [-0.519, 2.735, 14.352], [1.566, 4.483, 14.826], [-3.094, 3.582, 15.018], [-2.568, 0.87, 15.972], [-1.009, 5.383, 15.975], [-5.698, 4.48, 15.978], [-3.62, 6.232, 16.951], [-0.526, 2.704, 16.97], [-5.132, 1.783, 16.929], [-3.099, 3.574, 17.711], [-7.749, 2.674, 17.62], [1.57, 4.473, 17.636], [-2.51, 0.87, 18.587], [-1.021, 5.38, 18.59], [-5.756, 4.463, 18.6], [-3.616, 6.257, 19.58], [-0.508, 2.683, 19.635], [-5.16, 1.78, 19.533], [-3.112, 3.588, 20.349], [-7.762, 2.656, 20.313], [1.583, 4.471, 20.312]]}, "structure_relaxed_in_r2scan": {"lattice_angstrom": [[6.212, 5.38, 0.0], [-7.765, 2.69, 0.0], [-2.125, 0.011, 35.934]], "species": ["Mg", "Mg", "Mg", "Pd", "Pd", "Pd", "Mg", "Mg", "Mg", "Pd", "Pd", "Pd", "Al", "Al", "Al", "Al", "Al", "Al", "Al", "N", "N", "N", "N", "N", "N", "N", "Al", "Al", "Al", "Al", "Al", "Al", "Al", "N", "N", "N", "N", "N", "N", "N", "Al", "Al", "Al", "Al", "Al", "Al", "Al", "N", "N", "N", "N", "N", "N", "N", "Al", "Al", "Al", "Al", "Al", "Al", "Al", "N", "N", "N", "N", "N", "N", "N", "Al", "Al", "Al", "Al", "Al", "Al", "Al", "N", "N", "N", "N", "N", "N", "N", "Al", "Al", "Al", "Al", "Al", "Al", "Al", "N", "N", "N", "N", "N", "N", "N", "Al", "Al", "Al", "Al", "Al", "Al", "Al", "N", "N", "N", "N", "N", "N", "N", "Al", "Al", "Al", "Al", "Al", "Al", "Al", "N", "N", "N", "N", "N", "N", "N", "Al", "Al", "Al", "Al", "Al", "Al", "Al", "N", "N", "N", "N", "N", "N", "N", "Mg", "Mg", "Mg", "Mg", "Mg", "Pd", "Pd", "Pd", "Pd", "Mg", "Mg", "Mg", "Pd", "Pd", "Mg", "Mg", "Mg", "Pd", "Pd", "Pd", "Mg", "Mg", "Mg", "Pd", "Pd", "Pd", "Mg", "Mg", "Mg", "Pd", "Pd", "Pd"], "cartesian_positions_angstrom": [[-0.46, 0.876, -14.788], [1.114, 5.365, -14.777], [-3.566, 4.451, -14.753], [-3.039, 1.74, -13.799], [-1.485, 6.264, -13.641], [1.633, 2.694, -13.098], [-5.846, 2.732, -13.001], [-0.806, 3.75, -12.96], [3.762, 4.272, -12.987], [-0.82, 1.046, -12.306], [1.395, 5.608, -12.285], [-3.472, 4.012, -12.264], [1.552, 2.696, -10.506], [-1.563, 2.654, -10.269], [0.016, 5.372, -10.263], [3.072, 5.39, -10.263], [-0.004, 0.01, -10.256], [-3.103, 5.36, -10.247], [-4.621, 2.716, -10.242], [-0.003, 3.565, -9.708], [-1.546, 6.275, -9.691], [3.1, 3.587, -9.709], [-6.198, 3.599, -9.708], [-1.586, 0.88, -9.623], [1.552, 6.313, -9.62], [-3.074, 3.569, -9.594], [0.005, 3.573, -7.794], [3.096, 3.584, -7.794], [-6.204, 3.599, -7.793], [-1.55, 6.276, -7.772], [-1.559, 0.893, -7.732], [1.552, 6.283, -7.729], [-3.096, 3.582, -7.713], [-7.754, 2.69, -7.183], [-0.004, 5.369, -7.181], [-3.108, 5.39, -7.177], [1.554, 2.69, -7.183], [3.101, 5.37, -7.162], [-1.54, 2.686, -7.153], [-4.665, 2.698, -7.156], [-4.663, 2.694, -5.261], [-3.107, 5.386, -5.272], [-1.545, 2.689, -5.26], [-0.003, 5.374, -5.275], [0.006, -0.0, -5.276], [1.553, 2.69, -5.279], [3.105, 5.374, -5.265], [-6.214, 3.59, -4.679], [3.104, 3.584, -4.679], [-3.104, 3.589, -4.684], [-1.551, 6.277, -4.685], [-1.551, 0.892, -4.683], [0.004, 3.586, -4.678], [1.55, 6.276, -4.684], [-6.212, 3.586, -2.781], [3.106, 3.586, -2.781], [-3.106, 3.586, -2.781], [-1.553, 6.276, -2.781], [-1.553, 0.897, -2.781], [0.0, 3.586, -2.781], [1.553, 6.276, -2.781], [-4.659, 2.69, -2.193], [-3.106, 5.38, -2.193], [-1.553, 2.69, -2.193], [0.0, 5.38, -2.193], [0.0, 0.0, -2.193], [1.553, 2.69, -2.193], [3.106, 5.38, -2.193], [-4.659, 2.69, -0.294], [-3.106, 5.38, -0.294], [-1.553, 2.69, -0.294], [0.0, 5.38, -0.294], [0.0, 0.0, -0.294], [1.553, 2.69, -0.294], [3.106, 5.38, -0.294], [-6.212, 3.586, 0.294], [3.106, 3.586, 0.294], [-3.106, 3.586, 0.294], [-1.553, 6.276, 0.294], [-1.553, 0.897, 0.294], [0.0, 3.586, 0.294], [1.553, 6.276, 0.294], [-6.212, 3.586, 2.193], [3.106, 3.586, 2.193], [-3.106, 3.586, 2.193], [-1.553, 6.276, 2.193], [-1.553, 0.897, 2.193], [0.0, 3.586, 2.193], [1.553, 6.276, 2.193], [-4.659, 2.69, 2.781], [-3.106, 5.38, 2.781], [-1.553, 2.69, 2.781], [0.0, 5.38, 2.781], [0.0, 0.0, 2.781], [1.553, 2.69, 2.781], [3.106, 5.38, 2.781], [-4.656, 2.688, 4.681], [-3.109, 5.379, 4.682], [-1.553, 2.694, 4.681], [-0.0, 5.374, 4.68], [0.0, 0.001, 4.688], [1.559, 2.693, 4.68], [3.1, 5.384, 4.68], [-6.204, 3.592, 5.262], [3.108, 3.595, 5.279], [-3.106, 3.587, 5.279], [-1.553, 6.268, 5.262], [-1.561, 0.902, 5.262], [0.006, 3.58, 5.279], [1.545, 6.275, 5.279], [-1.57, 0.912, 7.158], [-6.19, 3.595, 7.158], [-1.557, 6.256, 7.158], [3.111, 3.606, 7.186], [0.013, 3.573, 7.185], [1.535, 6.273, 7.186], [-3.106, 3.587, 7.186], [-1.553, 8.071, 7.658], [-1.546, 2.695, 7.773], [-3.113, 5.384, 7.771], [-4.658, 2.683, 7.772], [3.096, 5.404, 7.781], [-0.015, 5.359, 7.779], [1.579, 2.688, 7.782], [-7.764, 2.693, 9.503], [3.075, 5.464, 9.693], [-0.054, 5.31, 9.691], [-3.111, 5.37, 9.682], [-1.559, 2.702, 9.685], [-4.646, 2.692, 9.683], [1.64, 2.677, 9.696], [-3.106, 3.588, 10.259], [-1.492, 0.883, 10.251], [-1.569, 6.338, 10.244], [-6.255, 3.543, 10.252], [3.14, 3.678, 10.34], [1.458, 6.262, 10.337], [0.06, 3.514, 10.344], [4.73, 4.491, 11.709], [-0.046, 7.222, 11.702], [-0.028, 1.732, 11.72], [1.563, 4.486, 12.049], [-3.111, 3.594, 12.363], [-5.611, 4.514, 13.436], [-2.628, 0.97, 13.424], [-1.051, 5.287, 13.427], [-7.752, 2.675, 13.84], [-5.118, 1.772, 14.33], [-3.635, 6.236, 14.346], [-0.52, 2.714, 14.373], [1.57, 4.463, 14.827], [-3.101, 3.58, 15.01], [-2.581, 0.87, 15.971], [-1.006, 5.36, 15.977], [-5.687, 4.474, 15.984], [-3.618, 6.247, 16.954], [-0.525, 2.713, 16.979], [-5.133, 1.791, 16.928], [-3.102, 3.578, 17.705], [-7.752, 2.681, 17.602], [1.572, 4.477, 17.626], [-2.508, 0.858, 18.572], [-1.026, 5.369, 18.578], [-5.753, 4.452, 18.591], [-3.615, 6.251, 19.587], [-0.511, 2.671, 19.643], [-5.155, 1.769, 19.525], [-3.114, 3.581, 20.334], [-7.748, 2.666, 20.286], [1.572, 4.462, 20.286]]}}], "notes_on_the_results": {"notes": ["the search could add or remove atoms at the chemical potentials given, as if from a reservoir, and the interface energy includes what that gained; had the two crystals been their only source, with pure elements left over, the same cells would give 2.07 J/m², or less if those elements reacted in turn"]}, "run_times": ["structure search with the learned potential PET-MAD, 2 runs (170 to 219 atoms): 732 to 846 s each on 16 vCPUs (AMD EPYC).", "r²SCAN relaxation in our DFT code, 2 runs (170 to 219 atoms): 197 to 250 s each on 16 vCPUs (Intel Xeon).", "r²SCAN single point in our DFT code (219 atoms): 1,924 s on 16 vCPUs (Intel Xeon).", "r²SCAN single point in our DFT code (170 atoms): 247 s on 16 vCPUs (Intel Xeon)."]}